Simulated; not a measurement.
{"material": "amorphous La₃₉Si₃₆Al₂₅ oxide", "family": "silicate glasses and oxynitrides", "design": {"base": "Si", "second": "Al", "second_percent": 25, "third": "La", "third_percent": 39, "fourth": null, "fourth_percent": 0, "nitrogen": 0}, "nominal_atomic_percent": {"Al": 9.33, "La": 14.55, "O": 62.69, "Si": 13.43}, "method": "One cell of this glass, which learned potentials quenched from the melt and DFT then relaxed. One cell's values scatter about the glass's. Springs kept the hot anions from pairing. So fast a quench leaves more disorder than a real glass has, and the composition may really crystallise or unmix. VASP then calculated the cells in r²SCAN+rVV10 at one k-point, without spin. A learned potential proposes how the ions follow a strain or a field, and directions in which it slides are pinned. That can leave one cell's modulus a fifth too high. The moduli are Voigt's averages, an upper bound. Neighbours are counted within 1.32 times the cation's usual distance to its three nearest anions, and their means are over the cations. The mean bond length averages each kind of bond's median. The formation energy is from the elements' crystals and molecules, with no correction. The electrons' responses are plain r²SCAN's. The spectrum is of independent electrons on a finer mesh, with the empty bands raised by HSE06's shift. Tauc's line is fitted where α is 30,000 to 200,000 per cm, and no gap is given where it ends well below the cells' lowest transitions. The index is at 633 nm, from ε∞ in a finite field, with that spectrum's dispersion.", "check_against_measurements": {"summary": "Against measurements on dense films and bulk glasses of oxides and oxynitrides, this method's mean error, and its root-mean-square error in a change, were: density 1% low and 5% (45 cases); Young's modulus 18% low and 21% (29 cases); index 1% high and 3% (34 cases); dielectric constant κ 3% low and 37% (76 cases); Tauc gap 13% low and 23% (31 cases, and 1 with no value). Over amorphous materials of all sorts, they were 1% high and 2% for 50 bond lengths, and 1% high and 13% for 53 coordination numbers. No formation energy or thermal conductivity was compared.", "properties": {"density": {"bar": "met", "least_change_taken_as_resolved": "12%"}, "Young's modulus": {"bar": "missed, with an error in a change of 21% (23% among films), against a bar of 11% and 64% for predicting no change", "least_change_taken_as_resolved": "26%"}, "refractive index": {"bar": "missed, with an error in a change of 4.1% among films, against a bar of 3.5% and 19% for predicting no change", "least_change_taken_as_resolved": "7%"}, "dielectric constant κ": {"bar": "missed, with an error in a change of 37% (45% among films), against a bar of 15% and 90% for predicting no change", "least_change_taken_as_resolved": "57%"}, "Tauc gap": {"bar": "missed, with an error in a change of 23%, against a bar of 9% and 39% for predicting no change", "least_change_taken_as_resolved": "26%"}, "mean bond length": {"bar": "missed, with an error in a change of 2.7% among films, against a bar of 2% and 22% for predicting no change", "least_change_taken_as_resolved": "4%"}, "mean coordination number": {"bar": "missed, with an error in a change of 13% (15% among films), against a bar of 10% and 69% for predicting no change", "least_change_taken_as_resolved": "17%"}}}, "atoms_in_the_cell": {"Al": 9, "La": 15, "O": 62, "Si": 13}, "density_g_per_cm3": 4.554, "youngs_modulus_gpa": 84.956, "mean_coordination": 5.541, "mean_bond_length_angstrom": 2.163, "formation_energy_ev_per_atom": -3.391, "static_dielectric_constant": 14.633, "refractive_index": 1.811, "tauc_gap_ev": 6.109, "bulk_modulus_gpa": 84.28, "shear_modulus_gpa": 31.89, "electronic_dielectric_constant": 3.217, "hse06_gap_between_levels_at_gamma_ev": 5.341, "failures": [], "structure_from_the_learned_potential": {"cubic_cell_side_angstrom": 11.045, "positions_angstrom": {"Al": [[9.459, 2.602, 8.255], [5.689, 1.657, 5.837], [8.233, 0.145, 10.491], [6.577, 8.598, 7.207], [9.898, 0.952, 1.628], [1.289, 3.144, 10.493], [3.903, 9.156, 7.333], [9.975, 9.189, 10.389], [8.057, 0.307, 7.488]], "La": [[9.851, 8.271, 6.479], [10.741, 4.419, 5.364], [5.901, 9.087, 10.478], [10.8, 5.636, 8.834], [6.078, 2.314, 9.154], [1.777, 5.593, 1.508], [6.448, 1.831, 2.332], [7.11, 6.665, 4.34], [2.283, 1.041, 8.103], [1.923, 2.209, 3.279], [2.43, 6.678, 5.206], [5.789, 5.275, 0.765], [1.46, 9.602, 2.028], [3.555, 5.963, 8.735], [4.956, 9.746, 3.957]], "O": [[9.765, 10.923, 0.241], [6.167, 4.251, 2.958], [2.422, 9.689, 8.665], [5.565, 7.495, 2.403], [7.909, 3.217, 7.573], [4.732, 5.905, 4.547], [9.032, 2.479, 1.238], [0.071, 3.981, 0.541], [2.891, 7.542, 2.739], [0.3, 6.35, 6.68], [3.859, 1.451, 9.969], [8.467, 4.761, 5.287], [9.453, 10.594, 4.997], [9.902, 9.274, 2.861], [4.011, 6.867, 0.328], [8.497, 5.996, 8.52], [5.248, 3.009, 0.362], [3.167, 10.395, 6.263], [9.831, 7.414, 10.832], [8.02, 9.665, 7.414], [5.554, 0.794, 4.328], [0.794, 9.32, 10.86], [1.265, 8.806, 5.02], [6.443, 5.168, 6.871], [8.393, 1.136, 9.048], [6.69, 0.585, 0.095], [0.693, 0.08, 6.083], [1.94, 4.559, 9.711], [1.328, 4.633, 3.594], [0.792, 1.842, 9.486], [3.241, 7.537, 7.15], [9.792, 7.046, 4.393], [8.647, 5.062, 0.654], [10.783, 8.949, 8.726], [8.549, 0.457, 2.716], [2.46, 2.811, 0.741], [0.487, 0.783, 2.128], [7.124, 7.076, 0.042], [3.075, 4.777, 6.676], [4.144, 1.236, 1.828], [7.365, 9.341, 3.801], [10.654, 3.666, 7.517], [7.696, 7.562, 6.212], [3.819, 4.789, 2.257], [8.187, 9.474, 10.126], [1.651, 7.218, 9.484], [9.532, 1.184, 6.902], [6.468, 0.88, 7.161], [10.643, 2.016, 4.545], [9.349, 3.464, 9.808], [4.036, 9.349, 1.331], [6.058, 4.836, 9.386], [2.031, 2.455, 5.842], [8.664, 7.092, 2.138], [4.392, 2.402, 6.903], [4.003, 3.379, 4.481], [5.245, 9.594, 8.405], [6.656, 2.973, 5.29], [5.27, 8.813, 5.982], [2.413, 10.876, 3.893], [0.334, 7.335, 2.195], [6.116, 7.264, 8.426]], "Si": [[10.001, 7.616, 2.93], [4.695, 4.615, 3.607], [8.704, 10.157, 3.594], [1.282, 8.778, 9.371], [10.363, 0.823, 5.541], [9.522, 3.712, 0.315], [8.596, 6.726, 0.532], [3.349, 3.345, 6.024], [1.87, 10.261, 5.296], [3.891, 2.047, 0.449], [4.138, 7.769, 1.711], [6.917, 5.832, 8.339], [7.424, 4.004, 6.242]]}}, "structure_relaxed_by_dft": {"cubic_cell_side_angstrom": 11.034, "positions_angstrom": {"Al": [[9.447, 2.574, 8.259], [5.682, 1.62, 5.851], [8.223, 0.15, 10.521], [6.533, 8.592, 7.192], [9.903, 0.967, 1.643], [1.301, 3.134, 10.491], [3.878, 9.163, 7.327], [9.975, 9.192, 10.376], [8.047, 0.28, 7.511]], "La": [[9.792, 8.209, 6.505], [10.744, 4.352, 5.356], [5.898, 9.08, 10.461], [10.807, 5.603, 8.815], [6.098, 2.319, 9.162], [1.768, 5.576, 1.508], [6.463, 1.883, 2.41], [7.1, 6.636, 4.308], [2.243, 1.058, 8.106], [1.968, 2.193, 3.275], [2.433, 6.675, 5.205], [5.802, 5.291, 0.758], [1.445, 9.59, 2.034], [3.561, 5.976, 8.733], [4.946, 9.726, 3.929]], "O": [[9.769, 10.919, 0.261], [6.185, 4.306, 2.978], [2.435, 9.681, 8.654], [5.566, 7.455, 2.36], [7.917, 3.198, 7.546], [4.718, 5.931, 4.549], [9.036, 2.496, 1.264], [0.062, 4.001, 0.495], [2.891, 7.532, 2.726], [0.296, 6.305, 6.664], [3.844, 1.489, 9.975], [8.472, 4.71, 5.238], [9.415, 10.56, 5.011], [9.898, 9.277, 2.852], [4.01, 6.865, 0.289], [8.505, 6.022, 8.466], [5.27, 3.028, 0.379], [3.157, 10.418, 6.273], [9.843, 7.406, 10.801], [7.993, 9.627, 7.417], [5.553, 0.773, 4.331], [0.808, 9.315, 10.846], [1.284, 8.795, 5.006], [6.454, 5.146, 6.831], [8.377, 1.122, 9.063], [6.684, 0.598, 0.143], [0.686, 0.08, 6.071], [1.965, 4.531, 9.686], [1.325, 4.623, 3.581], [0.765, 1.827, 9.51], [3.216, 7.545, 7.15], [9.743, 7.059, 4.393], [8.63, 5.071, 0.647], [10.782, 8.953, 8.703], [8.545, 0.47, 2.722], [2.466, 2.846, 0.764], [0.512, 0.798, 2.125], [7.125, 7.078, 11.032], [3.076, 4.77, 6.679], [4.142, 1.275, 1.866], [7.345, 9.321, 3.765], [10.66, 3.622, 7.528], [7.637, 7.546, 6.19], [3.83, 4.797, 2.243], [8.187, 9.471, 10.139], [1.641, 7.201, 9.473], [9.525, 1.153, 6.928], [6.464, 0.868, 7.183], [10.59, 1.995, 4.544], [9.273, 3.454, 9.796], [4.036, 9.345, 1.328], [6.074, 4.823, 9.356], [2.025, 2.461, 5.816], [8.65, 7.101, 2.114], [4.386, 2.387, 6.896], [4.015, 3.4, 4.479], [5.24, 9.58, 8.381], [6.645, 2.928, 5.266], [5.226, 8.811, 5.958], [2.42, 10.86, 3.883], [0.336, 7.321, 2.206], [6.081, 7.241, 8.396]], "Si": [[9.983, 7.616, 2.926], [4.692, 4.642, 3.603], [8.688, 10.147, 3.588], [1.287, 8.77, 9.357], [10.329, 0.802, 5.55], [9.496, 3.718, 0.307], [8.594, 6.735, 0.507], [3.353, 3.341, 6.02], [1.871, 10.259, 5.294], [3.906, 2.078, 0.474], [4.13, 7.756, 1.686], [6.918, 5.829, 8.297], [7.424, 3.968, 6.209]]}}, "run_times": ["melt and quench on the learned potential PET-MAD-S 1.6 (with VASP's single points, to correct its pressure), 6 runs (99 to 102 atoms): 5,233 to 5,837 s each on 4 vCPUs (AMD EPYC).", "r²SCAN+rVV10 relaxation in VASP, 6 runs (99 to 102 atoms): 465 to 1,123 s each on 16 vCPUs (AMD EPYC).", "r²SCAN response to a field in VASP, 4 runs (99 to 102 atoms): 1,691 to 3,427 s each on 16 vCPUs (AMD EPYC).", "r²SCAN+rVV10 force constants in VASP, 4 runs (99 to 102 atoms): 797 to 1,221 s each on 16 vCPUs (AMD EPYC).", "r²SCAN+rVV10 elastic constants in VASP, 6 runs (99 to 102 atoms): 1,024 to 1,577 s each on 16 vCPUs (AMD EPYC).", "HSE06 levels in VASP, 4 runs (99 to 102 atoms): 197 to 473 s each on 16 vCPUs (AMD EPYC, Intel Xeon).", "r²SCAN optical spectrum in VASP, 4 runs (99 to 102 atoms): 640 to 1,226 s each on 16 vCPUs (AMD EPYC, Intel Xeon).", "r²SCAN response to a field in VASP (again, by damped steps, as the Born charges had missed their sum rule) (102 atoms): 1,963 s on 16 vCPUs (AMD EPYC)."]}